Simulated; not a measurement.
{"formula": "YNi5", "space_group": "P6/mmm", "property": "surface energy and work function", "of": {"face": "(0 0 0 1)", "terminations": ["YNi2, with 3 Ni at 1.96 Å beneath it as cut", "3 Ni, with YNi2 at 1.96 Å beneath it as cut"]}, "method": {"name": "r²SCAN on a slab", "program": "dft", "known_error": "In our r²SCAN tests on four faces of Fe and Ni, work functions were 0.25 to 1.0 eV too low, and Fe's mean surface energy matched measurement; other magnets' are untested."}, "notes": ["The slab was started in the crystal's magnetic order, and no other was tried at the face.", "The surface stress is rough: in our test on one face of a metal, it went from 0.8 to 1.9 N/m with the mesh and the thickness.", "The moments are sizes, for each element's outermost atoms, however deep those lie. Each is within a sphere whose radius is about 0.4 of its atom's shortest bond, so a change in that bond at the face changes the value by that alone.", "The cut breaks 29.5 Ni–Ni (2.40 Å) and 29.5 Y–Ni (3.11 Å) bonds per nm², for the two new faces together.", "The slab's two sides differ, so its energy and stress are their means, and any pair of numbers is in the order of the terminations.", "The slab is bare and stoichiometric. A learned potential (PET-OMat) chose its cut and starting positions, from which r²SCAN relaxed it, with its middle held. A reconstruction may have been missed, and no other thickness was tried.", "The remaining notes are on the crystal's structure and ground state.", "r²SCAN can give a metal moments that are too large, or that the real one lacks, and can choose the wrong order."], "structure": {"cell": {"a": 4.842, "c": 3.913}, "sites": [["Y", "1a", 0, 0, 0], ["Ni", "2c", "1/3", "2/3", 0], ["Ni", "3g", 0.5, 0, 0.5]], "relaxed_in": "r²SCAN", "starting_structure": "a measured one from the Crystallography Open Database", "slab": {"atoms": 18, "thickness_A": 11.7, "surface_cell": {"a": 4.84, "b": 4.84, "gamma": 120.0}}}, "values": {"mean_surface_energy_J_per_m2": 2.22, "work_function_eV": [4.28, 4.7], "mean_tensile_surface_stress_averaged_over_directions_N_per_m": 1.3, "outer_atoms_move_out_from_slab_middle_A": [{"Y": -0.12, "Ni": -0.03}, {"Ni": -0.06}], "moment_within_spheres_of_topmost_atoms_μB": [{"Ni": 0.35}, {"Ni": 0.67}], "their_moment_within_spheres_in_the_crystal_μB": [{"Ni": 0.4}, {"Ni": 0.51}]}, "ground_state": {"method": "r²SCAN", "program": "dft", "energy_above_hull_meV_per_atom": 0, "magnetic_order": "ferromagnetic"}, "run_times": {"this_property": ["The learned potential PET-OMat, first guess at the structure, which DFT may not use (6 atoms): 7 s on 4 vCPUs (AMD EPYC).", "The learned potential PET-OMat, screening and relaxations of candidate slabs, 3 runs (at most 96 atoms): from 33 s (1 face) to 1.8 min (12 faces) on 16 vCPUs, summing to 3.0 min.", "r²SCAN relaxation in a fixed cell, 5 runs (spin-polarised, cell with vacuum, 4 steps): from 29 s (18 atoms, 64 k-points) to 5.9 min (48 atoms, 24 k-points) on 16 vCPUs (AMD EPYC), summing to 13 min.", "r²SCAN single point, 7 runs (spin-polarised): from 24 s (18 atoms, 144 k-points, cell with vacuum) to 11 min (48 atoms, 54 k-points, cell with vacuum) on 16 vCPUs (AMD EPYC), summing to 23 min.", "r²SCAN single point, 2 runs (6 atoms, spin-polarised): 21 s (2,448 k-points) and 79 s (2,688 k-points) on 4 vCPUs (AMD EPYC).", "Together these used 11 vCPU-hours.", "These runs were for 5 cuts of its faces together."]}}